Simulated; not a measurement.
{"formula": "NaSb", "space_group": "P2_1/c", "property": "electric field gradients and quadrupole couplings", "method": {"name": "r²SCAN+rVV10", "program": "our DFT code", "known_error": "In our tests on 74 crystals, 83 quadrupole couplings of various elements lay typically 10% from the measured ones, and within 25% four times in five, though small ones can be far off."}, "notes": ["The gradients are for atoms at rest. Vzz is the tensor's principal value of largest size. A coupling is the size of eQVzz/h, for the isotope's tabulated quadrupole moment Q (Stone, IAEA, INDC(NDS)-0833, 2021). A site's number counts its element's sites in the structure's order.", "Spin–orbit coupling is left out, which can move the gradients at and beside Sb. In our tests it moved some heavy elements' by next to nothing, and Bi's in Bi₂Se₃ by over half.", "The remaining notes are on the crystal's structure and ground state.", "Without spin–orbit coupling, a narrow gap in r²SCAN+rVV10 of a compound of Sb, Te, Hg or Tl can be too wide as well as too narrow."], "caution": "Some of these results are doubtful; see the notes after them.", "values": {"sites": {"Na1": {"Vzz_1e21_V_per_m2": 0.19, "asymmetry": 0.91, "isotope": "23Na", "quadrupole_coupling_size_MHz": 0.478, "highest_NQR_line_MHz": 0.27}, "Na2": {"Vzz_1e21_V_per_m2": -0.42, "asymmetry": 0.84, "isotope": "23Na", "quadrupole_coupling_size_MHz": 1.05, "highest_NQR_line_MHz": 0.58}, "Sb1": {"Vzz_1e21_V_per_m2": -41.0, "asymmetry": 0.5, "Vzz_axis": "at 88° to its shortest bond (to Sb)", "isotope": "121Sb", "quadrupole_coupling_size_MHz": 539, "highest_NQR_line_MHz": 155}, "Sb2": {"Vzz_1e21_V_per_m2": -40.7, "asymmetry": 0.53, "Vzz_axis": "at 87° to its shortest bond (to Sb)", "isotope": "121Sb", "quadrupole_coupling_size_MHz": 534, "highest_NQR_line_MHz": 153}}}, "structure": {"cell": {"a": 6.731, "b": 6.299, "c": 12.37, "beta": 117.12}, "sites": [["Na", "4e", 0.23, 0.0999, 0.3263], ["Na", "4e", 0.233, 0.6625, 0.5404], ["Sb", "4e", 0.2911, 0.1617, 0.6036], ["Sb", "4e", 0.3049, 0.598, 0.2966]], "relaxed_in": "r²SCAN+rVV10", "starting_structure": "a measured one from the Crystallography Open Database"}, "ground_state": {"method": "r²SCAN+rVV10", "program": "our DFT code", "energy_above_hull_meV_per_atom": 0, "magnetic_order": "none"}, "notes_on_the_results": {"notes": ["By Löwdin's projections, Sb1's p orbital along the axis of Vzz holds 1.67 electrons, and the two across it 1.07 each on average; Sb2's p orbital along the axis of Vzz holds 1.68 electrons, and the two across it 1.10 each on average. These counts move charge from anions to cations, so they compare only between sites with like neighbours, and to about 0.03 electron. In our tests such counts followed large changes of a gradient, but not always those of about 10%.", "Where the asymmetry is near 1, Vzz's sign and axis say little.", "The remaining notes are on the crystal's structure and ground state.", "Only estimates put some other structures of this formula higher, so one may still be lower. They rest partly on a stored DFT result in ABINIT's r²SCAN, shifted by a fit to the scale of our DFT code's r²SCAN+rVV10, and partly on a structure that a learned potential relaxed, and DFT didn't."]}, "run_times": {"this_property": ["Our DFT code, r²SCAN+rVV10 single point with electric field gradients (16 atoms, 90 k-points): 13 s on 16 vCPUs (AMD EPYC).", "Our DFT code, r²SCAN+rVV10 single point (16 atoms, 90 k-points): 20 s on 16 vCPUs (AMD EPYC).", "Together these used 8.8 vCPU-minutes."]}}